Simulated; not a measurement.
{"formula": "Ce5Si4", "space_group": "P4_12_12", "property": "a calculation that gave no result", "of": {"calculation": "small strains"}, "method": {"name": "small strains, for the crystal as relaxed in r²SCAN", "program": "The DFT code for the ground state"}, "notes": ["The remaining notes are on the crystal's structure and ground state.", "r²SCAN leaves the 4f electron of trivalent Ce at the Fermi level, which can make an insulator a metal. A partly filled 4f shell has several states in r²SCAN, and a calculation can end in one that is up to 0.1 eV per atom above the lowest.", "r²SCAN can give a metal moments that are too large, or that the real one lacks, and can choose the wrong order."], "structure": {"cell": {"a": 7.927, "c": 15.023}, "sites": [["Ce", "4a", 0.1877, 0.1877, 0], ["Ce", "8b", 0.0094, 0.1295, 0.6254], ["Ce", "8b", 0.0072, 0.6301, 0.7034], ["Si", "8b", 0.0765, 0.2916, 0.8076], ["Si", "8b", 0.161, 0.795, 0.9459]], "relaxed_in": "r²SCAN", "starting_structure": "a calculated one from the Materials Project"}, "ground_state": {"method": "r²SCAN", "program": "dft", "energy_above_hull_meV_per_atom": 0, "magnetic_order": "ferromagnetic"}, "notes_on_the_results": {"notes": ["A strained cell's electrons did not reach self-consistency."]}, "run_times": {"this_calculation": ["r²SCAN single point, with its SCF unconverged (36 atoms, 100 k-points, spin-polarised): 75 min on 16 vCPUs (Intel Xeon).", "r²SCAN single point (36 atoms, 100 k-points, spin-polarised): 27 min on one H100 GPU.", "r²SCAN relaxation, with its SCF unconverged (36 atoms, 100 k-points, spin-polarised): 56 min on 16 vCPUs (AMD EPYC).", "r²SCAN relaxation (36 atoms, 100 k-points, spin-polarised, 6 steps): 48 min on one H100 GPU.", "r²SCAN relaxation in a fixed cell for the elastic constants, with its SCF unconverged, 8 runs (36 atoms, 320 k-points, spin-polarised): 42 min to 2.7 h each on 32 vCPUs (Intel Xeon), summing to 12 h.", "Together these used 433 vCPU-hours and 76 min of an H100."]}}